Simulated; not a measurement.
{"film": "amorphous In–Ga–Zn oxide (In:Ga:Zn = 1:1:4)", "defect": "one H in an oxygen vacancy", "method": "Plane-wave PAW DFT in VASP 6.6.1, with the potentials In_d, Ga_d_GW, Zn, O and H, at 450 eV, in a periodic amorphous cell of about 72 metal atoms, made self-consistent at the one k-point (¼, ¼, ¼). Each run begins with a rough one in PBEsol, which in a charged cell gives a BRMIX warning, as it starts from neutral atoms. Every run is a single point at a structure that r²SCAN relaxed in our DFT code, in a cell that a learned potential had quenched. A defect's structure is a minimum from a search about one site. It needn't be the lowest there, nor its charge the stable one. The cell has one defect for about 100 O, and a uniform background cancels any charge. Its O are matched to the perfect film's by the least movement, which also names any vacant site, and a distance from the defect is from the nearest of that site and its H. r²SCAN and LAK are meta-GGAs, and HSE06 is a screened hybrid. A shift is a core electron's binding energy, as XPS sees it, less its element's mean in the perfect cell. An initial-state shift has no hole, and is that of the depth of r²SCAN's 1s level, for the metals too. A shift with the hole comes from the cost in total energy of taking an electron from one atom's O 1s, In 3d, Ga 2p or Zn 2p shell and out of the cell, while the valence electrons relax, without spin, and the atoms and the other core electrons are held. That cost less the 1s level's depth is set against its mean over eight O, or two atoms of that metal, drawn at random from the perfect cell, and the difference is added to the initial-state shift. A defect's cell is aligned with the perfect one on the levels of the half of the atoms that lie furthest from the defect. The atoms described are any hydroxyl's O, the nearest metal to any H on metal and, where electrons are trapped, the nearby metal or pair of metals whose spheres gain most s electrons in r²SCAN. Beside an H, those must also match the metals that hold the electrons in our DFT code. If that leaves no O or no metal, the most changed one is added, which is that within 4 Å whose 1s level the defect moves most, up or down. In, Ga and Zn count as bonded to O within 2.65, 2.35 and 2.5 Å, and to H within 2.45, 2.2 and 2.25, and H to O within 1.3.", "film's_making": "The film is modelled by 6 cubic, periodic and stoichiometric cells of 156 atoms, with no surface and no hydrogen of their own. A learned potential cooled each from a melt, at 10 K/ps from 1,900 to 700 K, at no pressure. 2 more of this film's cells were dropped for beginning to crystallise. r²SCAN relaxed the cells to zero pressure, though a cube keeps a shear stress of about 1 GPa, and aged them: it put a vacancy (neutral, and +2) or a proton at each O, or a hydride beside each metal atom, relaxed, undid that and relaxed again, and kept any form that was over 0.04 eV lower with no O–O or metal–metal bond. A wider search can still find lower ones. A sputtered or ALD film isn't made so, and its structure may differ.", "known_errors": "An initial-state shift can have the wrong sign beside a defect: in our first 450 or so defects, r²SCAN's hole added 0.4 to 1.0 eV at a hydroxyl, and took 0.3 to 1.0 eV from a metal with trapped electrons, 0.2 ± 0.1 from a hydride's metal and 0.1 ± 0.2 from an O beside a vacancy. Beside a charged defect that was alone, with no free carriers, the shifts would be roughly 0.2 eV higher for each positive charge and lower for each negative one, which can be 100% of them, and that isn't added. The few drawn atoms leave the zero of the shifts with a hole unsure by about 0.04 eV, or 8% of a shift of 0.5 eV. In five defects' cells, a cutoff of 600 eV or four k-points moved r²SCAN's shifts by at most 0.01 eV, or 2% of their mean size. Between gases, such shifts were within about 5% of those of PySCF with all electrons, though each metal had only two or three gases. No larger cell was tried, and no second code has repeated a film.", "lab_check": "Against hydroxyls' measured O 1s shifts in eight crystalline hydroxides and oxyhydroxides, r²SCAN's were 14% (0.16 eV) off on average, mostly too small, which passes our bar of 25%. LAK's and HSE06's were 12% off. In amorphous InGaZnO₄, ZnGa₂O₄ and ZnAl₂O₄, seven separations of O 1s from a metal's line, less the same in that metal's own oxide, were 92% (0.23 eV) off in r²SCAN, which misses that bar, though the sources themselves scatter by 0.1 to 0.3 eV. The shifts of metal–metal bonds in GaSe and InSe had the right sign and were 33% too small, but are too few for a test. No shift at a vacancy or a hydride was checked.", "series": "XPS shifts: single H atoms in oxygen vacancies in amorphous In–Ga–Zn oxide (In:Ga:Zn = 1:1:4)", "cell": {"name": "cell 2, site 110", "atoms_with_no_defect": "In12 Ga12 Zn48 O84", "side_Å": 12.43, "film's_density_g/cm³": 5.7}, "charge": "−1", "hydrogen_is": "H on metal", "metals_about_the_vacant_site_in_the_perfect_film": "Zn4", "atoms_within_4_Å_of_the_defect_or_described_below,_by_their_numbers_in_this_cell,_xyz_in_Å": "the vacant site: 0.14 -1.79 2.25; H 155: 0.00 0.00 0.00; Zn 58: 1.11 -2.01 2.64; Zn 60: -1.33 -2.38 2.26; Zn 27: -0.18 -1.63 0.09; Zn 34: 1.20 0.92 0.80; O 115: -0.98 1.87 1.47; O 85: 2.01 -1.22 4.17; O 117: -2.32 -0.72 3.03; O 147: 2.72 -2.62 1.49; O 90: 2.80 -0.02 -0.32; Zn 68: -2.39 1.62 0.20; O 101: -1.89 -2.49 0.29; O 148: 0.94 -2.61 -1.11; O 72: 1.73 2.49 -0.25; Zn 66: -1.30 0.92 3.06; Zn 35: 2.53 -1.91 -0.34; O 95: -2.13 -3.98 3.09; Zn 59: 0.49 -0.77 5.37; O 87: -1.68 2.67 -1.35; O 76: 2.00 1.43 2.48; O 75: -0.91 -1.13 -3.21; Zn 37: 2.77 0.85 -2.07; Zn 62: -0.93 -4.34 4.56; Zn 25: 2.39 -4.57 1.67; O 142: -0.20 0.96 4.63; In 9: 0.39 3.16 -1.79; O 128: 0.87 -3.89 5.18; Zn 26: 0.18 0.36 -3.67; O 111: 0.74 -5.44 1.80; O 109: 1.36 1.74 -3.08; Zn 38: 0.19 -2.65 -2.84; Zn 28: 3.31 0.29 3.21; O 120: -1.22 -1.66 5.92", "about_this_form": ["Its H is bonded as at charge +1, and metals nearby trap the two further electrons. Except in Ga-rich films with no In, such forms nearly always lie over their site's form at +1 in HSE06, even with the Fermi level at the conduction edge.", "The film doesn't go back once this defect is undone, so its changes include a lasting rearrangement."], "atoms": [{"line": "O 1s of atom 115", "is": "the most changed O within 4 Å", "neighbours_(and_how_many_O_each_metal_has)": "Zn at 1.88 Å (4 O), Zn at 1.92 Å (4 O), In at 2.27 Å (6 O), Zn at 2.47 Å (4 O)", "from_the_defect_Å": 2.57, "in_the_perfect_film": "Zn at 1.94 Å (4 O), Zn at 1.99 Å (4 O), Zn at 2.01 Å (4 O), Zn at 2.02 Å (4 O)", "moved_from_there_Å": 1.63, "initial-state_shift_in_r²SCAN_eV": -0.63, "of_which_the_change_from_the_perfect_film_eV": -0.89, "shift_with_the_hole_eV": {"r²SCAN": -0.84, "LAK": -0.86, "HSE06": -0.88}}, {"line": "Zn 2p of atom 27", "is": "the nearest metal to an H on metal", "neighbours": "O at 1.91 and 1.93 Å; H at 1.64 Å; nearest metal Zn at 2.57 Å", "from_the_defect_Å": 1.64, "in_the_perfect_film": "O at 1.88, 1.97, 2.01 and 2.07 Å; nearest metal Zn at 2.70 Å", "moved_from_there_Å": 0.26, "initial-state_shift_in_r²SCAN_eV": 0.98, "of_which_the_change_from_the_perfect_film_eV": 1.15, "shift_with_the_hole_eV": {"r²SCAN": 0.28, "LAK": 0.21, "HSE06": 0.26}}, {"line": "Zn 2p of atom 58", "is": "a metal with a share of the trapped electrons", "neighbours": "O at 1.94 and 2.06 Å; nearest metal Zn at 2.50 Å", "from_the_defect_Å": 1.07, "in_the_perfect_film": "O at 1.90, 1.93, 2.06 and 2.10 Å; nearest metal Zn at 2.68 Å", "moved_from_there_Å": 0.84, "s_electrons_gained_in_r²SCAN": 0.14, "initial-state_shift_in_r²SCAN_eV": 1.02, "of_which_the_change_from_the_perfect_film_eV": 1.08, "shift_with_the_hole_eV": {"r²SCAN": 0.37, "LAK": 0.37, "HSE06": 0.33}}, {"line": "Zn 2p of atom 60", "is": "a metal with a share of the trapped electrons", "neighbours": "O at 1.97, 2.05 and 2.07 Å; nearest metal Zn at 2.50 Å", "from_the_defect_Å": 1.58, "in_the_perfect_film": "O at 1.89, 1.95, 2.02 and 2.05 Å; nearest metal Zn at 2.70 Å", "moved_from_there_Å": 0.37, "s_electrons_gained_in_r²SCAN": 0.04, "initial-state_shift_in_r²SCAN_eV": 0.59, "of_which_the_change_from_the_perfect_film_eV": 0.8, "shift_with_the_hole_eV": {"r²SCAN": 0.07, "LAK": 0.04, "HSE06": 0.03}}], "other_atoms_within_4_Å": {"columns": "the atom (and its neighbours), its distance from the defect in Å, its initial-state shift in r²SCAN, and the change in that from the perfect film, in eV", "rows": ["Zn 34 (4 O and 1 H, was 4 O) 1.71 0.24 0.53", "O 85 (Zn4) 2.74 -0.17 0.04", "O 117 (GaZn3) 2.79 0.31 0.33", "O 147 (GaZn3) 2.81 0.20 0.14", "O 90 (Zn4) 2.82 -0.24 -0.28", "Zn 68 (4 O) 2.90 0.10 -0.17", "O 101 (GaZn2) 2.91 -0.06 0.09", "O 148 (Zn3) 2.98 -0.51 -0.04", "O 72 (InZn3) 3.04 -0.15 0.00", "Zn 66 (4 O) 3.17 -0.11 -0.10", "Zn 35 (4 O) 3.19 -0.07 0.16", "O 95 (Zn4) 3.26 0.26 -0.02", "Zn 59 (4 O) 3.30 -0.26 0.04", "O 87 (InZn3) 3.44 0.28 -0.18", "O 76 (Zn3) 3.50 -0.54 -0.03", "O 75 (Zn4) 3.52 -0.22 -0.14", "Zn 37 (4 O) 3.56 -0.38 -0.04", "Zn 62 (4 O) 3.60 0.59 0.48", "Zn 25 (4 O) 3.63 -0.25 -0.13", "O 142 (InZn3) 3.65 -0.16 -0.03", "In 9 (5 O) 3.66 0.10 0.02", "O 128 (GaZn2) 3.68 0.39 0.12", "Zn 26 (4 O) 3.69 0.05 -0.07", "O 111 (Zn3) 3.73 -0.25 0.02", "O 109 (InZn3) 3.79 0.15 -0.09", "Zn 38 (4 O) 3.89 -0.08 0.04", "Zn 28 (4 O) 3.91 -0.21 -0.17", "O 120 (Zn4, was Zn3) 3.91 -0.20 0.46"]}, "initial-state_shifts_in_r²SCAN_of_the_cell's_83_O": {"mean_change_from_the_perfect_film_of_the_17_within_4_Å_eV": -0.03, "greatest_eV": {"here": 1.3, "at_the_same_sites_in_the_perfect_film": 1.3}, "number_over_+0.8_eV": {"here": 3, "at_the_same_sites_in_the_perfect_film": 3}}, "rough_addition_to_the_shifts_beside_the_defect_if_it_were_alone,_with_no_background_or_free_carriers,_as_a_point_charge_in_the_film's_calculated_static_permittivity_eV": -0.22, "mean_seconds_for_one_hole_on_16_vCPUs,_with_the_last_two_starting_from_r²SCAN's_orbitals": {"the start in PBEsol": 224, "r²SCAN": 369, "LAK": 484, "HSE06": 2534}, "run_times": ["r²SCAN ground state, with core levels and field gradients, in VASP, 2 runs (156 atoms): 611 to 633 s each on 16 vCPUs (AMD EPYC).", "single points with a core hole in r²SCAN, then LAK, then HSE06, in VASP, 4 runs (156 atoms): 3,054 to 4,757 s each on 16 vCPUs (AMD EPYC).", "LAK ground state, with core levels and field gradients, in VASP (156 atoms): 877 s on 16 vCPUs (AMD EPYC).", "HSE06 ground state, with core levels and field gradients, in VASP (156 atoms): 2,764 s on 16 vCPUs (Intel Xeon)."]}